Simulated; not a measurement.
{"material": "amorphous SiO₂ on InP", "family": "amorphous insulators on silicon, germanium and other cubic channels", "design": {"channel": "InP", "host": "Si", "guest": null, "share": 0.4, "nitrogen": 0}, "what": "one periodic stack of amorphous SiO₂ and InP(001), with two interfaces", "formula": "In48O118P40Si53", "method": "A stack is periodic, with two abrupt interfaces on InP(001), and has no native oxide, interlayer, hydrogen or fixed charge. Both of the channel's faces end in In. The insulator has just enough extra anions to take the electrons of the faces' cut bonds. The insulator was melted and quenched between the faces by the learned potential PET-MAD, with every mass set to 25 u, under restraints that keep the channel whole, its back bonds free of anions, the anions apart and the film unpolarised. Then r²SCAN relaxed it for up to about eight steps at one k-point, with the channel's inner planes held, and lined up the two sides by the potentials at their atoms. The insulator's edges are medians over 6 cells of the glass alone, which PET-MAD quenched and r²SCAN relaxed. They are from PBE0 with 1/ε∞ of exact exchange, in one snapshot of PET-MAD's zero-point and 300 K vibrations. The channel's edges are HSE06's at r²SCAN's lattice, with the valence edge raised as spin–orbit coupling raises r²SCAN's. The code is our DFT code, but for the channel's lattice and spin–orbit shift and the glass's ε∞, which are VASP's.", "check_against_measurements": {"summary": "This method failed its check, against internal photoemission from one group on 12 channels and photoemission from seven groups on silicon. Between channels, a change in the insulator's conduction edge over the channel's valence edge was 0.68 eV off (root mean square), where 0.5 was allowed and predicting no change gives 0.70. A change of insulator was 0.69 eV off for electrons, against 0.64, and 0.87 for holes, against 0.92. Without silica, both were about twice as far off as predicting no change. Against internal photoemission, the conduction edges of insulators other than silica lay 0.5 eV too low on silicon, on average, and 0.5 eV too high on germanium. Barriers for holes were 0.7 eV too high on average, and Al₂O₃'s and HfO₂'s on silicon 0.9 to 2.3 eV too high. Nine of the alloy channels weren't compared, SiGe among them. The channel's gap, which the barrier for electrons subtracts, is unchecked, as are the density, the permittivity and the bonds.", "properties": {}}, "caveats": ["The potential feels no long-range field, and it sets where the ions near the interface end up, and so the interface's dipole. Melting eight pairs again in r²SCAN moved their mean barriers by up to 0.7 eV, and the standard errors leave that out.", "A stack has a gap if r²SCAN gives it over 0.3 eV at its one k-point. The others are averaged in, and the mean is unsound if they are the majority.", "By our own rule, a cell is partly crystallised if its cations' strongest Bragg peak is over half a perfect crystal's. Glassy ones have 0.15 to 0.4 of it, and some lie between.", "The hybrid's gaps of these glasses can miss those of real films by about 2 eV either way. Silica's is 9.9 eV against a measured 8.9 (Afanas'ev and Stesmans, 2000)."], "this_stack": {"electron_barrier_ev": 4.043, "hole_barrier_ev": 4.457, "r2scan_gap_at_one_k_point_ev": 0.13}, "mean_of_all_stacks": {"electron_barrier_ev": 4.368, "hole_barrier_ev": 4.132, "percent_with_a_gap": 70.0}, "partly_crystallised": false, "strongest_bragg_peak_of_the_cations": 0.193, "mean_atom_of_the_channel_faces": {"bonds_to_insulator_anions": 2.25, "bonds_to_insulator_cations": 0.125, "bonds_along_the_face": 0.0, "share_with_under_four_bonds": 0.0}, "largest_force_left_ev_angstrom": 0.085, "quench_ps": 13.8, "structure_from_learned_potential": {"lattice_angstrom": [[11.81, 0.0, 0.0], [0.0, 11.81, 0.0], [0.0, 0.0, 34.751]], "sites_fractional": [["In", 0.0235, 0.9855, 0.4215], ["In", 0.2461, 0.2542, 0.4219], ["In", 0.0244, 0.5231, 0.4196], ["In", 0.2361, 0.7562, 0.4234], ["In", 0.533, 0.0366, 0.4447], ["In", 0.7926, 0.2944, 0.4246], ["In", 0.5323, 0.5161, 0.4232], ["In", 0.7584, 0.7661, 0.4154], ["P", 0.1242, 0.3779, 0.3793], ["P", 0.3775, 0.1177, 0.3872], ["P", 0.1317, 0.8715, 0.3729], ["P", 0.3888, 0.6368, 0.3864], ["P", 0.6412, 0.3805, 0.3801], ["P", 0.8828, 0.126, 0.3873], ["P", 0.6174, 0.8986, 0.3877], ["P", 0.8817, 0.6291, 0.3787], ["In", 0.9985, 0.248, 0.3393], ["In", 0.2606, 0.0107, 0.3385], ["In", 0.9996, 0.7495, 0.3353], ["In", 0.2594, 0.5065, 0.3406], ["In", 0.4987, 0.2469, 0.343], ["In", 0.7509, 0.0076, 0.3417], ["In", 0.5066, 0.7618, 0.3412], ["In", 0.7557, 0.5044, 0.337], ["P", 0.125, 0.125, 0.2974], ["P", 0.375, 0.375, 0.2974], ["P", 0.125, 0.625, 0.2974], ["P", 0.375, 0.875, 0.2974], ["P", 0.625, 0.125, 0.2974], ["P", 0.875, 0.375, 0.2974], ["P", 0.625, 0.625, 0.2974], ["P", 0.875, 0.875, 0.2974], ["In", 0.0, 0.0, 0.2549], ["In", 0.25, 0.25, 0.2549], ["In", 0.0, 0.5, 0.2549], ["In", 0.25, 0.75, 0.2549], ["In", 0.5, 0.0, 0.2549], ["In", 0.75, 0.25, 0.2549], ["In", 0.5, 0.5, 0.2549], ["In", 0.75, 0.75, 0.2549], ["P", 0.125, 0.375, 0.2124], ["P", 0.375, 0.125, 0.2124], ["P", 0.125, 0.875, 0.2124], ["P", 0.375, 0.625, 0.2124], ["P", 0.625, 0.375, 0.2124], ["P", 0.875, 0.125, 0.2124], ["P", 0.625, 0.875, 0.2124], ["P", 0.875, 0.625, 0.2124], ["In", 0.0, 0.25, 0.1699], ["In", 0.25, 0.0, 0.1699], ["In", 0.0, 0.75, 0.1699], ["In", 0.25, 0.5, 0.1699], ["In", 0.5, 0.25, 0.1699], ["In", 0.75, 0.0, 0.1699], ["In", 0.5, 0.75, 0.1699], ["In", 0.75, 0.5, 0.1699], ["P", 0.125, 0.125, 0.1274], ["P", 0.375, 0.375, 0.1274], ["P", 0.125, 0.625, 0.1274], ["P", 0.375, 0.875, 0.1274], ["P", 0.625, 0.125, 0.1274], ["P", 0.875, 0.375, 0.1274], ["P", 0.625, 0.625, 0.1274], ["P", 0.875, 0.875, 0.1274], ["In", 0.0035, 0.0032, 0.0844], ["In", 0.2539, 0.2424, 0.084], ["In", 0.0123, 0.4904, 0.0862], ["In", 0.246, 0.7549, 0.0852], ["In", 0.5015, 0.9985, 0.0856], ["In", 0.7488, 0.2494, 0.0837], ["In", 0.5078, 0.4939, 0.0869], ["In", 0.7479, 0.7527, 0.0879], ["P", 0.1411, 0.3751, 0.0402], ["P", 0.3748, 0.1111, 0.0403], ["P", 0.1282, 0.8817, 0.0397], ["P", 0.393, 0.633, 0.0491], ["P", 0.6193, 0.3719, 0.0383], ["P", 0.8815, 0.1308, 0.0398], ["P", 0.6345, 0.88, 0.0445], ["P", 0.8752, 0.6184, 0.0512], ["In", 0.9943, 0.273, 0.9993], ["In", 0.2936, 0.9606, 0.9943], ["In", 0.9766, 0.7554, 0.0094], ["In", 0.2742, 0.5146, 0.0061], ["In", 0.4898, 0.2407, 0.997], ["In", 0.765, 0.9913, 0.0002], ["In", 0.525, 0.7355, 0.0043], ["In", 0.7559, 0.5048, 0.0056], ["O", 0.3041, 0.7494, 0.6223], ["O", 0.7541, 0.0064, 0.9426], ["O", 0.0804, 0.2471, 0.5202], ["O", 0.0859, 0.667, 0.8581], ["O", 0.2703, 0.9564, 0.9361], ["O", 0.5156, 0.8233, 0.6812], ["O", 0.2683, 0.1751, 0.7544], ["O", 0.8143, 0.1444, 0.8402], ["O", 0.5059, 0.6596, 0.6299], ["Si", 0.2662, 0.5032, 0.4702], ["Si", 0.9153, 0.7511, 0.4872], ["O", 0.4587, 0.8183, 0.8912], ["O", 0.0989, 0.8133, 0.9483], ["O", 0.6165, 0.9583, 0.7381], ["Si", 0.7323, 0.751, 0.9526], ["Si", 0.1013, 0.3794, 0.5311], ["O", 0.7971, 0.5232, 0.7353], ["O", 0.5859, 0.274, 0.5763], ["Si", 0.3725, 0.9089, 0.5149], ["Si", 0.7057, 0.209, 0.8581], ["Si", 0.2914, 0.4104, 0.5914], ["O", 0.4221, 0.248, 0.8896], ["Si", 0.0872, 0.5837, 0.6757], ["O", 0.4862, 0.7093, 0.8223], ["O", 0.8844, 0.5881, 0.859], ["Si", 0.3881, 0.6561, 0.605], ["Si", 0.7796, 0.5946, 0.8886], ["Si", 0.9772, 0.7607, 0.642], ["O", 0.0232, 0.4817, 0.9056], ["O", 0.4223, 0.7893, 0.4966], ["O", 0.1794, 0.4394, 0.499], ["Si", 0.9513, 0.1371, 0.8337], ["Si", 0.6742, 0.5312, 0.7557], ["O", 0.0005, 0.6253, 0.6422], ["Si", 0.0164, 0.5501, 0.864], ["Si", 0.5695, 0.2898, 0.4747], ["Si", 0.9356, 0.2129, 0.7091], ["Si", 0.666, 0.1628, 0.5813], ["O", 0.0138, 0.8057, 0.5143], ["Si", 0.2022, 0.1912, 0.7137], ["O", 0.7315, 0.3446, 0.8565], ["O", 0.6796, 0.1755, 0.9021], ["O", 0.0095, 0.2466, 0.943], ["Si", 0.4987, 0.8793, 0.9306], ["Si", 0.304, 0.2869, 0.7794], ["O", 0.187, 0.3534, 0.7881], ["O", 0.323, 0.4069, 0.4436], ["Si", 0.4093, 0.7246, 0.8608], ["O", 0.3848, 0.3717, 0.5598], ["O", 0.8747, 0.7849, 0.6122], ["O", 0.6936, 0.0377, 0.4742], ["O", 0.517, 0.3998, 0.843], ["O", 0.9066, 0.3465, 0.7044], ["O", 0.9526, 0.6154, 0.4782], ["O", 0.2859, 0.7621, 0.8455], ["O", 0.3207, 0.5383, 0.6039], ["Si", 0.9194, 0.4614, 0.7302], ["O", 0.5774, 0.6346, 0.5155], ["Si", 0.5839, 0.7616, 0.647], ["Si", 0.7599, 0.8427, 0.6286], ["Si", 0.2084, 0.788, 0.6526], ["O", 0.8099, 0.5121, 0.9253], ["Si", 0.7188, 0.0347, 0.723], ["Si", 0.4713, 0.2688, 0.8466], ["O", 0.3945, 0.1538, 0.5714], ["O", 0.7122, 0.2603, 0.4809], ["O", 0.0106, 0.5483, 0.7119], ["Si", 0.6473, 0.4426, 0.8405], ["O", 0.8284, 0.815, 0.9786], ["O", 0.7703, 0.7174, 0.9092], ["Si", 0.0354, 0.1439, 0.4935], ["O", 0.6842, 0.0931, 0.6821], ["O", 0.6195, 0.1452, 0.9757], ["O", 0.7857, 0.7335, 0.5038], ["Si", 0.2751, 0.4084, 0.6719], ["O", 0.8984, 0.1486, 0.6701], ["O", 0.4162, 0.5945, 0.759], ["O", 0.017, 0.1469, 0.8741], ["Si", 0.333, 0.0052, 0.6727], ["O", 0.4208, 0.9984, 0.7084], ["O", 0.2078, 0.6274, 0.9204], ["O", 0.563, 0.4236, 0.4712], ["O", 0.4117, 0.6813, 0.5604], ["O", 0.4013, 0.0003, 0.4823], ["O", 0.3772, 0.4797, 0.6922], ["O", 0.7155, 0.7553, 0.6636], ["O", 0.8965, 0.1453, 0.4884], ["Si", 0.6969, 0.6285, 0.4937], ["Si", 0.0145, 0.9108, 0.7857], ["O", 0.9164, 0.4324, 0.9805], ["Si", 0.0561, 0.3649, 0.801], ["O", 0.7396, 0.1355, 0.5431], ["O", 0.1088, 0.8352, 0.8072], ["O", 0.7544, 0.1412, 0.7518], ["Si", 0.1519, 0.7843, 0.8477], ["O", 0.5827, 0.1906, 0.8368], ["Si", 0.1157, 0.8971, 0.5039], ["O", 0.3799, 0.5479, 0.9597], ["O", 0.2312, 0.3195, 0.7026], ["O", 0.1648, 0.4821, 0.6606], ["O", 0.6754, 0.6451, 0.9782], ["Si", 0.4976, 0.6952, 0.7758], ["O", 0.8254, 0.9548, 0.714], ["O", 0.9732, 0.4239, 0.7704], ["Si", 0.9325, 0.8767, 0.7246], ["O", 0.4255, 0.8506, 0.9706], ["O", 0.1739, 0.6894, 0.6834], ["O", 0.9768, 0.4412, 0.5282], ["O", 0.364, 0.5773, 0.4924], ["O", 0.0698, 0.0344, 0.9337], ["O", 0.6657, 0.5545, 0.8675], ["O", 0.5408, 0.2132, 0.4379], ["O", 0.7998, 0.9724, 0.6335], ["Si", 0.3234, 0.5474, 0.9175], ["O", 0.6276, 0.6596, 0.7641], ["O", 0.2373, 0.8829, 0.5241], ["O", 0.6827, 0.4681, 0.7968], ["O", 0.9512, 0.8008, 0.6864], ["O", 0.6698, 0.6353, 0.4474], ["Si", 0.6456, 0.0847, 0.9345], ["O", 0.0594, 0.454, 0.8358], ["O", 0.9786, 0.0171, 0.8124], ["O", 0.1295, 0.8832, 0.8792], ["O", 0.3926, 0.371, 0.7581], ["O", 0.9876, 0.633, 0.9528], ["O", 0.6158, 0.821, 0.9469], ["O", 0.2865, 0.4201, 0.9053], ["Si", 0.7848, 0.0991, 0.6503], ["Si", 0.3184, 0.2892, 0.9174], ["Si", 0.4439, 0.6666, 0.5163], ["O", 0.307, 0.3431, 0.6318], ["O", 0.2075, 0.2091, 0.9102], ["O", 0.1659, 0.394, 0.5719], ["O", 0.7531, 0.184, 0.6158], ["Si", 0.0774, 0.1631, 0.9153], ["Si", 0.4393, 0.4787, 0.7345], ["O", 0.1813, 0.5941, 0.4464], ["O", 0.4629, 0.8128, 0.7548], ["O", 0.3998, 0.6061, 0.8844], ["O", 0.8776, 0.1543, 0.7483], ["Si", 0.1447, 0.9241, 0.9231], ["O", 0.3599, 0.288, 0.9617], ["O", 0.1591, 0.6497, 0.995], ["O", 0.77, 0.5158, 0.5061], ["O", 0.5315, 0.0102, 0.9227], ["O", 0.0645, 0.022, 0.5129], ["O", 0.4237, 0.9369, 0.5573], ["Si", 0.5046, 0.8967, 0.7209], ["O", 0.3939, 0.0114, 0.6306], ["O", 0.0939, 0.8226, 0.6289], ["O", 0.5767, 0.4704, 0.7293], ["O", 0.0457, 0.9467, 0.7405], ["O", 0.0967, 0.1455, 0.4511], ["Si", 0.1228, 0.6778, 0.9516], ["O", 0.6321, 0.8355, 0.6091], ["O", 0.9117, 0.8265, 0.7688], ["O", 0.902, 0.8264, 0.448], ["O", 0.1401, 0.8816, 0.4578], ["Si", 0.8994, 0.4914, 0.4938], ["Si", 0.7595, 0.1334, 0.4973], ["Si", 0.4639, 0.2618, 0.5549], ["O", 0.0665, 0.1871, 0.7176], ["O", 0.4955, 0.2413, 0.5102], ["Si", 0.4472, 0.0361, 0.5886], ["O", 0.5829, 0.0576, 0.5911], ["O", 0.9091, 0.4149, 0.4542], ["O", 0.2504, 0.1113, 0.6801], ["Si", 0.9392, 0.5044, 0.9414], ["O", 0.0014, 0.2432, 0.8098], ["O", 0.3685, 0.2437, 0.8175], ["O", 0.256, 0.8936, 0.6757]]}, "structure_after_r2scan": {"lattice_angstrom": [[11.81, 0.0, 0.0], [0.0, 11.81, 0.0], [0.0, 0.0, 34.751]], "sites_fractional": [["In", 0.0048, 0.987, 0.4203], ["In", 0.2258, 0.2502, 0.4247], ["In", 0.0209, 0.5248, 0.4197], ["In", 0.2491, 0.7727, 0.4328], ["In", 0.5116, 0.0424, 0.4452], ["In", 0.7885, 0.3004, 0.4281], ["In", 0.5286, 0.5207, 0.4217], ["In", 0.7498, 0.7665, 0.4144], ["P", 0.1179, 0.3774, 0.3784], ["P", 0.3657, 0.1192, 0.3884], ["P", 0.1269, 0.8699, 0.3766], ["P", 0.3812, 0.6313, 0.3858], ["P", 0.639, 0.3791, 0.3811], ["P", 0.8721, 0.13, 0.3881], ["P", 0.608, 0.8987, 0.3873], ["P", 0.878, 0.6306, 0.3789], ["In", 0.9946, 0.2446, 0.3398], ["In", 0.2526, 0.003, 0.3402], ["In", 0.002, 0.752, 0.3365], ["In", 0.2589, 0.5048, 0.3414], ["In", 0.4947, 0.2453, 0.3445], ["In", 0.7469, 0.0044, 0.3423], ["In", 0.5013, 0.7554, 0.3421], ["In", 0.7538, 0.5025, 0.3378], ["P", 0.125, 0.125, 0.2974], ["P", 0.375, 0.375, 0.2974], ["P", 0.125, 0.625, 0.2974], ["P", 0.375, 0.875, 0.2974], ["P", 0.625, 0.125, 0.2974], ["P", 0.875, 0.375, 0.2974], ["P", 0.625, 0.625, 0.2974], ["P", 0.875, 0.875, 0.2974], ["In", 0.0, 0.0, 0.2549], ["In", 0.25, 0.25, 0.2549], ["In", 0.0, 0.5, 0.2549], ["In", 0.25, 0.75, 0.2549], ["In", 0.5, 0.0, 0.2549], ["In", 0.75, 0.25, 0.2549], ["In", 0.5, 0.5, 0.2549], ["In", 0.75, 0.75, 0.2549], ["P", 0.125, 0.375, 0.2124], ["P", 0.375, 0.125, 0.2124], ["P", 0.125, 0.875, 0.2124], ["P", 0.375, 0.625, 0.2124], ["P", 0.625, 0.375, 0.2124], ["P", 0.875, 0.125, 0.2124], ["P", 0.625, 0.875, 0.2124], ["P", 0.875, 0.625, 0.2124], ["In", 0.0, 0.25, 0.1699], ["In", 0.25, 0.0, 0.1699], ["In", 0.0, 0.75, 0.1699], ["In", 0.25, 0.5, 0.1699], ["In", 0.5, 0.25, 0.1699], ["In", 0.75, 0.0, 0.1699], ["In", 0.5, 0.75, 0.1699], ["In", 0.75, 0.5, 0.1699], ["P", 0.125, 0.125, 0.1274], ["P", 0.375, 0.375, 0.1274], ["P", 0.125, 0.625, 0.1274], ["P", 0.375, 0.875, 0.1274], ["P", 0.625, 0.125, 0.1274], ["P", 0.875, 0.375, 0.1274], ["P", 0.625, 0.625, 0.1274], ["P", 0.875, 0.875, 0.1274], ["In", 0.0011, 0.0036, 0.0845], ["In", 0.2537, 0.2413, 0.0843], ["In", 0.01, 0.4914, 0.086], ["In", 0.2444, 0.756, 0.0852], ["In", 0.501, 0.9987, 0.0855], ["In", 0.7467, 0.2484, 0.0832], ["In", 0.5064, 0.4934, 0.0863], ["In", 0.7492, 0.7508, 0.0876], ["P", 0.135, 0.3695, 0.0403], ["P", 0.367, 0.1039, 0.0402], ["P", 0.1228, 0.8802, 0.0391], ["P", 0.3867, 0.6307, 0.048], ["P", 0.6089, 0.3632, 0.0371], ["P", 0.8737, 0.1226, 0.0388], ["P", 0.6334, 0.8789, 0.044], ["P", 0.8711, 0.6146, 0.0493], ["In", 0.988, 0.2647, 0.0003], ["In", 0.2837, 0.9552, 0.9927], ["In", 0.9705, 0.7562, 0.0082], ["In", 0.2627, 0.5117, 0.0069], ["In", 0.4748, 0.2327, 0.995], ["In", 0.7589, 0.9857, 0.9966], ["In", 0.5214, 0.7366, 0.0055], ["In", 0.7467, 0.497, 0.0063], ["O", 0.2668, 0.7413, 0.6188], ["O", 0.7391, 0.9991, 0.9393], ["O", 0.0574, 0.2663, 0.5194], ["O", 0.0555, 0.6521, 0.8603], ["O", 0.2482, 0.9332, 0.9356], ["O", 0.4796, 0.8226, 0.6825], ["O", 0.2402, 0.1598, 0.7536], ["O", 0.788, 0.1273, 0.8382], ["O", 0.4695, 0.6564, 0.6332], ["Si", 0.2497, 0.5025, 0.473], ["Si", 0.8976, 0.7646, 0.4885], ["O", 0.4375, 0.7956, 0.892], ["O", 0.0757, 0.7913, 0.948], ["O", 0.5746, 0.9573, 0.7397], ["Si", 0.7219, 0.7394, 0.9514], ["Si", 0.0804, 0.3939, 0.534], ["O", 0.766, 0.5111, 0.7365], ["O", 0.5628, 0.2726, 0.579], ["Si", 0.3502, 0.9127, 0.5178], ["Si", 0.6798, 0.1941, 0.8551], ["Si", 0.2646, 0.4035, 0.5941], ["O", 0.3964, 0.2197, 0.8878], ["Si", 0.0533, 0.5713, 0.6769], ["O", 0.457, 0.694, 0.8222], ["O", 0.8571, 0.5624, 0.8578], ["Si", 0.3572, 0.647, 0.6058], ["Si", 0.7553, 0.5728, 0.8887], ["Si", 0.939, 0.747, 0.6432], ["O", 0.9974, 0.456, 0.9035], ["O", 0.4035, 0.7923, 0.5031], ["O", 0.1682, 0.464, 0.5082], ["Si", 0.9256, 0.1192, 0.8344], ["Si", 0.6404, 0.5219, 0.7549], ["O", 0.9615, 0.6117, 0.6449], ["Si", 0.9906, 0.5312, 0.8633], ["Si", 0.5514, 0.2979, 0.4755], ["Si", 0.9021, 0.202, 0.7115], ["Si", 0.6422, 0.1605, 0.5822], ["O", 0.9881, 0.8271, 0.5167], ["Si", 0.167, 0.1789, 0.7146], ["O", 0.706, 0.3292, 0.8522], ["O", 0.6553, 0.1662, 0.8996], ["O", 0.991, 0.2279, 0.9442], ["Si", 0.4854, 0.8637, 0.929], ["Si", 0.2766, 0.2717, 0.7782], ["O", 0.1589, 0.3379, 0.786], ["O", 0.2966, 0.3913, 0.4518], ["Si", 0.3825, 0.7052, 0.8614], ["O", 0.3603, 0.371, 0.5628], ["O", 0.8357, 0.769, 0.6136], ["O", 0.6744, 0.0455, 0.4738], ["O", 0.4889, 0.38, 0.8446], ["O", 0.8731, 0.335, 0.7048], ["O", 0.9393, 0.6308, 0.481], ["O", 0.2576, 0.7439, 0.8475], ["O", 0.2926, 0.5287, 0.6099], ["Si", 0.8878, 0.4482, 0.7314], ["O", 0.5628, 0.6427, 0.5164], ["Si", 0.5477, 0.7586, 0.6489], ["Si", 0.725, 0.8329, 0.6303], ["Si", 0.173, 0.7762, 0.6503], ["O", 0.7862, 0.4903, 0.9254], ["Si", 0.6819, 0.0259, 0.7241], ["Si", 0.4445, 0.2482, 0.8454], ["O", 0.3728, 0.1547, 0.5719], ["O", 0.6934, 0.2681, 0.4829], ["O", 0.9809, 0.5359, 0.7145], ["Si", 0.6169, 0.4276, 0.8401], ["O", 0.8193, 0.8078, 0.9754], ["O", 0.7548, 0.6968, 0.9085], ["Si", 0.0164, 0.1584, 0.4945], ["O", 0.6515, 0.0804, 0.6823], ["O", 0.5991, 0.131, 0.9731], ["O", 0.7672, 0.7456, 0.5045], ["Si", 0.2401, 0.3963, 0.6729], ["O", 0.8667, 0.1327, 0.6735], ["O", 0.3843, 0.5821, 0.7595], ["O", 0.983, 0.1232, 0.8764], ["Si", 0.2958, 0.9971, 0.6726], ["O", 0.3753, 0.9888, 0.7107], ["O", 0.1845, 0.5997, 0.9206], ["O", 0.5461, 0.4313, 0.471], ["O", 0.3903, 0.6574, 0.5616], ["O", 0.3878, 0.0044, 0.4864], ["O", 0.3401, 0.4697, 0.6935], ["O", 0.6782, 0.7493, 0.666], ["O", 0.8764, 0.1547, 0.4889], ["Si", 0.6816, 0.6387, 0.4942], ["Si", 0.9857, 0.8926, 0.7863], ["O", 0.9008, 0.4153, 0.9803], ["Si", 0.0297, 0.3488, 0.8005], ["O", 0.715, 0.1361, 0.5437], ["O", 0.0799, 0.8154, 0.8075], ["O", 0.718, 0.1348, 0.7521], ["Si", 0.1235, 0.7672, 0.8485], ["O", 0.5565, 0.1727, 0.8343], ["Si", 0.0907, 0.9185, 0.5062], ["O", 0.3605, 0.5214, 0.9581], ["O", 0.1972, 0.307, 0.7037], ["O", 0.1279, 0.4676, 0.6621], ["O", 0.6676, 0.6385, 0.9794], ["Si", 0.4653, 0.6841, 0.7755], ["O", 0.7872, 0.9422, 0.7184], ["O", 0.9387, 0.4021, 0.7712], ["Si", 0.8962, 0.8641, 0.7261], ["O", 0.4171, 0.8454, 0.9705], ["O", 0.1415, 0.6776, 0.6819], ["O", 0.9584, 0.459, 0.5316], ["O", 0.355, 0.5799, 0.49], ["O", 0.0471, 0.0138, 0.9357], ["O", 0.6384, 0.5353, 0.8688], ["O", 0.522, 0.2192, 0.4396], ["O", 0.7717, 0.9603, 0.6355], ["Si", 0.3007, 0.5212, 0.9166], ["O", 0.5948, 0.6513, 0.7624], ["O", 0.2133, 0.8925, 0.5249], ["O", 0.6421, 0.4613, 0.7964], ["O", 0.9132, 0.7908, 0.6874], ["O", 0.6566, 0.6426, 0.4477], ["Si", 0.6268, 0.0726, 0.9318], ["O", 0.0404, 0.4442, 0.8332], ["O", 0.9543, 0.9998, 0.8131], ["O", 0.1017, 0.8672, 0.8795], ["O", 0.3659, 0.3567, 0.7579], ["O", 0.9665, 0.6101, 0.9503], ["O", 0.6042, 0.8079, 0.945], ["O", 0.2648, 0.3939, 0.9041], ["Si", 0.7547, 0.0878, 0.6515], ["Si", 0.294, 0.2619, 0.9159], ["Si", 0.4273, 0.665, 0.5175], ["O", 0.2772, 0.3309, 0.6337], ["O", 0.1818, 0.1839, 0.9082], ["O", 0.1377, 0.3914, 0.5765], ["O", 0.7304, 0.1751, 0.6172], ["Si", 0.0518, 0.1412, 0.9159], ["Si", 0.4072, 0.467, 0.7344], ["O", 0.1704, 0.5866, 0.4461], ["O", 0.4276, 0.803, 0.7559], ["O", 0.3735, 0.5841, 0.8833], ["O", 0.8414, 0.1471, 0.751], ["Si", 0.121, 0.9041, 0.9236], ["O", 0.3358, 0.2547, 0.96], ["O", 0.1364, 0.6348, 0.9947], ["O", 0.7555, 0.527, 0.5064], ["O", 0.5171, 0.9933, 0.9189], ["O", 0.0472, 0.0443, 0.5184], ["O", 0.3955, 0.9357, 0.5616], ["Si", 0.4647, 0.8917, 0.7226], ["O", 0.3665, 0.0154, 0.633], ["O", 0.0544, 0.8078, 0.6288], ["O", 0.5443, 0.4615, 0.7279], ["O", 0.0121, 0.9319, 0.7411], ["O", 0.0787, 0.16, 0.4525], ["Si", 0.0994, 0.6545, 0.9508], ["O", 0.5971, 0.8308, 0.6111], ["O", 0.8809, 0.8102, 0.7701], ["O", 0.8846, 0.8334, 0.448], ["O", 0.1091, 0.9115, 0.4605], ["Si", 0.8868, 0.5071, 0.4954], ["Si", 0.7392, 0.14, 0.4979], ["Si", 0.4423, 0.264, 0.5561], ["O", 0.0322, 0.1779, 0.7219], ["O", 0.4778, 0.2519, 0.5118], ["Si", 0.4216, 0.0378, 0.5907], ["O", 0.5581, 0.0566, 0.5934], ["O", 0.9019, 0.4262, 0.457], ["O", 0.2069, 0.0984, 0.68], ["Si", 0.9174, 0.4822, 0.94], ["O", 0.9812, 0.227, 0.8128], ["O", 0.3404, 0.2277, 0.8164], ["O", 0.2219, 0.8833, 0.6724]]}, "definitions": "The barrier for holes is the channel's valence edge less the insulator's, and that for electrons is the insulator's conduction edge less the channel's. By our own rule, the glass's valence edge passes over one filled level for every 20 anions, which in oxides usually puts it 0.2 to 0.7 eV under the highest, and with nitrogen can put it further. Its conduction edge passes over up to as many empty levels that are spread over fewer than ten atoms.", "run_times": ["r²SCAN and HSE06 on the channel's crystal in our DFT code (8 atoms): 28 s on 16 vCPUs (AMD EPYC).", "melt, quench and vibrations of the glass with PET-MAD, 6 runs (117 atoms): 2,438 to 2,602 s each on 4 vCPUs (AMD EPYC).", "r²SCAN relaxation of the glass in our DFT code, 6 runs (117 atoms): 114 to 294 s each on 16 vCPUs (AMD EPYC, Intel Xeon).", "levels of the glass in our DFT code, once with HSE06 and twice with dielectric-dependent PBE0, 6 runs (117 atoms): 205 to 374 s each on 16 vCPUs (AMD EPYC, Intel Xeon).", "melt and quench of the insulator on the channel with PET-MAD, 10 runs (259 atoms): 637 to 1,427 s each on 16 vCPUs (AMD EPYC, Intel Xeon).", "r²SCAN relaxation of the stack in our DFT code, 10 runs (259 atoms): 169 to 756 s each on 16 vCPUs (AMD EPYC, Intel Xeon)."]}